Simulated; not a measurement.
{"formula": "NbIrSe4", "space_group": "Cm", "property": "electronic permittivity and Born charges", "method": {"name": "HSE06 perturbation theory, with the ions held, on the structure from r²SCAN+rVV10", "program": "dft", "known_error": "In our tests of HSE06 on 19 crystals without moments, the electronic permittivity was typically 2% from the measured one, and at worst 35% too low."}, "notes": ["The structure's stability wasn't tested in HSE06.", "The values leave out spin–orbit coupling."], "caution": "Some of these results are doubtful; see the notes after them.", "structure": {"cell": {"a": 13.208, "b": 3.598, "c": 5.873, "beta": 109.68}, "sites": [["Ir", "2a", 0, 0, 0], ["Nb", "2a", 0.49, 0, 0.5967], ["Se", "2a", 0.1034, 0, 0.4494], ["Se", "2a", 0.3927, 0, 0.1084], ["Se", "2a", 0.6344, 0, 0.9905], ["Se", "2a", 0.8526, 0, 0.5953]], "relaxed_in": "r²SCAN+rVV10", "starting_structure": "a calculated one from the Alexandria database"}, "values": {"electronic_permittivity": null, "refractive_index": null, "principal_refractive_indices": null, "birefringence": null, "reflectance_below_the_gap": null, "electronic_polarisability_Å3_per_formula_unit": null, "electronic_permittivity_tensor": null, "born_charges_e": null}, "ground_state": {"method": "r²SCAN+rVV10", "program": "dft", "energy_above_hull_meV_per_atom": 10, "magnetic_order": "none"}, "notes_on_the_results": {"notes": ["The numbers that follow are only as calculated, and are too unsure to count as results. The response to a field didn't converge with the k-points of our usual mesh, and no finer one was run.", "Electronic permittivity ε∞, with the ions held: 15.68 along b, and from 7.43 to 12.69 in the plane of a and c, with a mean of 11.93. Well below the gap and above the vibrations, the mean gives a refractive index of 3.454, and the birefringence is 1.233. Light that passes straight through the layers has indices of 3.557 and 3.959, which differ by 0.402.", "Born charges in e, as means over directions: Ir −1.65 (principal values −2.75, −1.15 and −1.05), Nb +4.08 (principal values +0.94, +3.57 and +7.72), Se1 −1.15 (principal values −2.92, −0.75 and +0.23), Se2 −0.08 (principal values −0.40, −0.25 and +0.41), Se3 −0.10 (principal values −0.40, −0.23 and +0.33), Se4 −1.10 (principal values −3.17, −0.40 and +0.27).", "Where the gap without exact exchange is narrow or closed, as it is here, HSE06's electronic permittivity can be far off.", "The remaining notes are on the crystal's structure and ground state.", "The crystal lies 10 meV per atom above another structure of this formula, one built by analogy with a form of NbIrTe₄, in space group Pmn2_1.", "In r²SCAN+rVV10, a gap as narrow as this crystal's is often half the real one, or less."]}, "run_times": {"this_property": ["HSE06 single point (6 atoms, 72 k-points): 28 s on 16 vCPUs (Intel Xeon).", "HSE06 DFPT permittivity and Born charges with their ground state (6 atoms, 72 k-points): 15 min on 16 vCPUs (Intel Xeon).", "Together these used 4.1 vCPU-hours."]}}